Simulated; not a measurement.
{"formula": "CuTh2(PO4)3", "space_group": "C2/c", "property": "surface energy and band edges", "of": {"face": "(0 0 1)", "terminations": ["O, with Cu at 0.13 Å and ThO2 at 0.89 Å beneath it as cut", "O, with ThO2 at 0.89 Å beneath it as cut"]}, "method": {"name": "r²SCAN on a slab", "program": "dft"}, "notes": ["The cut isn't flat, but goes round some atoms.", "The cut breaks 8.0 Th–O (2.35 to 2.43 Å) and 1.3 Cu–O (1.83 Å) bonds per nm², for the two new faces together.", "The slab's two sides differ, so its energy and stress are their means, and any pair of numbers is in the order of the terminations.", "The slab is bare and stoichiometric. A learned potential (PET-OMat) chose its cut.", "The values leave out spin–orbit coupling.", "The remaining notes are on the crystal's structure and ground state.", "r²SCAN puts Cu's and Ag's filled d levels too high, so such a compound's gap is typically 0.8 to 1.5 eV too narrow, and can close."], "caution": "Some of these results are doubtful; see the notes after them.", "structure": {"cell": {"a": 22.249, "b": 6.758, "c": 7.059, "beta": 109.77}, "sites": [["Cu", "4a", 0, 0, 0], ["Th", "8f", 0.1398, 0.3535, 0.1239], ["P", "4e", 0, 0.3571, 0.25], ["P", "8f", 0.1813, 0.182, 0.6685], ["O", "8f", 0.0351, 0.2219, 0.1424], ["O", "8f", 0.0523, 0.4837, 0.3923], ["O", "8f", 0.1451, 0.0128, 0.1123], ["O", "8f", 0.1522, 0.3144, 0.7971], ["O", "8f", 0.1718, 0.3123, 0.4807], ["O", "8f", 0.2484, 0.3544, 0.2168]], "relaxed_in": "r²SCAN", "starting_structure": "a measured one from the Crystallography Open Database", "slab": {"atoms": 108, "thickness_A": 19.9, "surface_cell": {"a": 6.76, "b": 11.63, "gamma": 73.1}}}, "values": {"mean_surface_energy_J_per_m2": null, "ionisation_energy_eV": null, "electron_affinity_eV": null}, "ground_state": {"method": "r²SCAN", "program": "dft", "energy_above_hull_meV_per_atom": 0, "magnetic_order": "none"}, "notes_on_the_results": {"notes": ["As cut, the slab has an electric field inside, from a polar cut or from charge that passes between its sides, and it wasn't relaxed. Another termination of this face needn't have one. Such a field tilts a slab's levels, and makes its energy depend on its thickness. So its figures are unreliable, and none is given as a value."], "on_the_method": {"known_error": "None applies, since it gives no value."}}, "run_times": {"this_property": ["The learned potential PET-OMat, first guess at the structure, which DFT may not use (36 atoms): 15 s on 4 vCPUs (AMD EPYC).", "The learned potential PET-OMat, screening and relaxations of candidate slabs, 6 runs: from 2.5 min (at most 128 atoms, 1 face) to 20 min (at most 128 atoms, 13 faces) on 16 vCPUs, summing to 43 min.", "r²SCAN single point, 14 runs: from 16 s (36 atoms, 30 k-points) to 16 min (180 atoms, 30 k-points, cell with vacuum) on 16 vCPUs (Intel Xeon), summing to 60 min.", "r²SCAN single point, 6 runs (36 atoms): from 27 s (3×3×3 k-mesh) to 54 s (24 k-points) on 4 vCPUs (Intel Xeon), summing to 4.2 min.", "r²SCAN relaxation in a fixed cell, 2 runs (9 k-points, cell with vacuum): 46 s (36 atoms, 9 steps) and 2.4 min (72 atoms, 12 steps) on 16 vCPUs (Intel Xeon).", "r²SCAN single point with band energies (72 atoms, 9 k-points, bands at 16 k-points, cell with vacuum): 72 s on 16 vCPUs (Intel Xeon).", "r²SCAN single point with band energies (36 atoms, 15 k-points, bands at 1 k-point): 20 s on 4 vCPUs (Intel Xeon).", "HSE06 single point with band energies (36 atoms, 15 k-points, bands at 1 k-point): 32 s on 16 vCPUs (Intel Xeon).", "HSE06 single point (36 atoms, 4 k-points, cell with vacuum): 40 s on 16 vCPUs (Intel Xeon).", "Together these used 29 vCPU-hours.", "These runs were for 5 cuts of its faces together."]}}